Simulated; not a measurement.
{"material": "amorphous Nb₀.₉Hf₀.₁O₂.₄₅ on Ge", "family": "amorphous insulators on silicon, germanium and other cubic channels", "design": {"channel": "Ge", "host": "Nb", "guest": "Hf", "share": 0.1, "nitrogen": 0}, "what": "one cell of amorphous Nb₀.₉Hf₀.₁O₂.₄₅", "formula": "Hf3Nb26O71", "method": "Quenched from the melt with the learned potential PET-MAD, which also gave the vibrations, and relaxed with its cell in r²SCAN (our DFT code). The gap with vibrations is from one snapshot, so its difference from the gap at rest is noisy. A gap is at Γ. It passes over one filled level for every 20 anions, and up to as many empty ones that are spread over fewer than ten atoms. The number of empty levels that are passed over is 0 in r²SCAN, 0 in HSE06, and in dielectric-dependent PBE0 0 at rest and 1 in the snapshot. So those four gaps may not all end on the same level. With no empty level passed over in each, and the same filled ones, the gaps would be 3.46, 4.46, 5.00 and 4.73 eV. Our DFT code is version 0.2.0, and VASP is version 6.6.1, in our patched build r10. PET-MAD gives forces in two ways, as the gradient of its energy and by a quicker direct prediction, which needn't agree with it. This cell was quenched with the gradient, and the glasses in the method's own check against measurements with the direct forces. The optical permittivity is from r²SCAN in VASP.", "check_against_measurements": {"summary": "This method failed its check, against internal photoemission from one group on 12 channels and photoemission from seven groups on silicon. Between channels, a change in the insulator's conduction edge over the channel's valence edge was 0.68 eV off (root mean square), where 0.5 was allowed and predicting no change gives 0.70. A change of insulator was 0.69 eV off for electrons, against 0.64, and 0.87 for holes, against 0.92. Without silica, both were about twice as far off as predicting no change. Against internal photoemission, the conduction edges of insulators other than silica lay 0.5 eV too low on silicon, on average, and 0.5 eV too high on germanium. Barriers for holes were 0.7 eV too high on average, and Al₂O₃'s and HfO₂'s on silicon 0.9 to 2.3 eV too high. Nine of the alloy channels weren't compared, SiGe among them. The channel's gap, which the barrier for electrons subtracts, is unchecked, as are the density, the permittivity and the bonds.", "properties": {}}, "caveats": ["By our own rule, a cell is partly crystallised if its cations' strongest Bragg peak is over half a perfect crystal's. Glassy ones have 0.15 to 0.4 of it, and some lie between.", "The hybrid's gaps of these glasses can miss those of real films by about 2 eV either way. Silica's is 9.9 eV against a measured 8.9 (Afanas'ev and Stesmans, 2000)."], "quench_ps": 14.1, "partly_crystallised": false, "density_g_cm3": 4.493, "optical_permittivity_zz": 4.439, "gap_ev": {"r2scan": 3.457, "hse06": 4.457, "dielectric_dependent_pbe0": 5.0, "dielectric_dependent_pbe0_with_vibrations": 4.873}, "cations": {"Hf": {"anions_around": 6.0, "median_bond_angstrom": 2.061}, "Nb": {"anions_around": 5.5, "median_bond_angstrom": 1.943}}, "largest_force_left_ev_angstrom": 0.036, "structure_from_learned_potential": {"lattice_angstrom": [[11.515, 0.0, 0.0], [0.0, 11.515, 0.0], [0.0, 0.0, 11.515]], "sites_fractional": [["O", 0.5186, 0.418, 0.7275], ["Nb", 0.4652, 0.4405, 0.3852], ["Nb", 0.1345, 0.8874, 0.8509], ["O", 0.0331, 0.8953, 0.382], ["Nb", 0.2015, 0.9224, 0.416], ["O", 0.2089, 0.0303, 0.8349], ["O", 0.7269, 0.0169, 0.7652], ["Nb", 0.4131, 0.2934, 0.7013], ["O", 0.9993, 0.2105, 0.0069], ["O", 0.8984, 0.4271, 0.4304], ["Nb", 0.1938, 0.3041, 0.282], ["O", 0.4025, 0.7396, 0.0629], ["O", 0.6227, 0.9189, 0.116], ["O", 0.0477, 0.1572, 0.7373], ["O", 0.3319, 0.485, 0.9811], ["Nb", 0.9373, 0.7837, 0.3118], ["O", 0.771, 0.6793, 0.5109], ["O", 0.0124, 0.336, 0.2498], ["Nb", 0.6819, 0.6743, 0.3408], ["O", 0.6545, 0.6593, 0.1897], ["O", 0.0545, 0.6591, 0.3736], ["Nb", 0.9901, 0.5104, 0.3155], ["O", 0.6416, 0.0397, 0.5466], ["O", 0.2229, 0.7799, 0.4752], ["O", 0.8221, 0.7606, 0.7323], ["O", 0.2641, 0.2352, 0.6439], ["O", 0.8502, 0.6389, 0.0215], ["O", 0.1518, 0.2609, 0.4395], ["O", 0.804, 0.3432, 0.1141], ["Nb", 0.9341, 0.9109, 0.0331], ["O", 0.7539, 0.2609, 0.5835], ["O", 0.2531, 0.7799, 0.8728], ["O", 0.5746, 0.0133, 0.3311], ["O", 0.1488, 0.472, 0.3585], ["O", 0.516, 0.8917, 0.6347], ["O", 0.1928, 0.3529, 0.1168], ["Nb", 0.3065, 0.6537, 0.9714], ["O", 0.9969, 0.524, 0.1515], ["Nb", 0.5722, 0.0094, 0.7264], ["O", 0.2078, 0.1453, 0.2396], ["O", 0.4595, 0.2955, 0.0781], ["O", 0.2338, 0.92, 0.2573], ["O", 0.7984, 0.0938, 0.3681], ["Nb", 0.1207, 0.1847, 0.5794], ["Nb", 0.5255, 0.9318, 0.4591], ["O", 0.516, 0.9576, 0.8758], ["O", 0.4426, 0.3731, 0.5246], ["Nb", 0.7979, 0.1034, 0.5246], ["Nb", 0.8856, 0.3581, 0.5739], ["O", 0.3858, 0.9708, 0.078], ["Nb", 0.1094, 0.1648, 0.8853], ["O", 0.3843, 0.2701, 0.8569], ["O", 0.9732, 0.7916, 0.1571], ["Nb", 0.4498, 0.569, 0.6986], ["O", 0.1557, 0.0359, 0.5318], ["O", 0.4156, 0.6372, 0.8373], ["Nb", 0.9594, 0.349, 0.0874], ["O", 0.3484, 0.3401, 0.3034], ["O", 0.6022, 0.7407, 0.9617], ["O", 0.6633, 0.165, 0.1397], ["O", 0.8712, 0.0083, 0.1416], ["O", 0.1326, 0.5546, 0.6037], ["Nb", 0.2427, 0.0247, 0.1236], ["Nb", 0.1434, 0.4627, 0.7363], ["O", 0.0189, 0.7723, 0.9338], ["O", 0.6016, 0.5444, 0.4001], ["Hf", 0.7149, 0.025, 0.2265], ["O", 0.1672, 0.6421, 0.0601], ["Nb", 0.6203, 0.3217, 0.1304], ["Nb", 0.7518, 0.6356, 0.6609], ["O", 0.9514, 0.1984, 0.53], ["Hf", 0.8777, 0.9192, 0.7626], ["Nb", 0.6945, 0.6068, 0.9878], ["Nb", 0.016, 0.6107, 0.9942], ["O", 0.3624, 0.561, 0.3667], ["O", 0.1257, 0.9478, 0.0429], ["O", 0.0507, 0.8689, 0.7188], ["O", 0.7119, 0.5729, 0.8373], ["Nb", 0.5146, 0.8698, 0.0159], ["O", 0.582, 0.3592, 0.2769], ["O", 0.8131, 0.881, 0.9395], ["Nb", 0.3175, 0.3247, 0.0037], ["O", 0.2422, 0.1604, 0.0131], ["O", 0.8344, 0.4891, 0.6578], ["O", 0.9868, 0.0008, 0.8904], ["O", 0.5882, 0.643, 0.6518], ["Hf", 0.2204, 0.607, 0.463], ["O", 0.0361, 0.3577, 0.6557], ["O", 0.566, 0.7856, 0.4037], ["O", 0.7852, 0.842, 0.3169], ["O", 0.971, 0.45, 0.956], ["O", 0.3688, 0.9639, 0.4485], ["O", 0.8756, 0.9842, 0.5979], ["O", 0.6266, 0.4649, 0.0403], ["O", 0.5018, 0.1546, 0.6922], ["O", 0.163, 0.3184, 0.8653], ["O", 0.8542, 0.624, 0.3092], ["O", 0.3029, 0.4478, 0.7249], ["O", 0.3538, 0.6199, 0.584], ["O", 0.1134, 0.5742, 0.8496]]}, "structure_after_r2scan": {"lattice_angstrom": [[11.281, -0.015, -0.013], [-0.015, 11.574, 0.082], [-0.013, 0.082, 11.569]], "sites_fractional": [["O", 0.525, 0.4245, 0.7083], ["Nb", 0.4631, 0.437, 0.3824], ["Nb", 0.1421, 0.8881, 0.854], ["O", 0.0256, 0.893, 0.3843], ["Nb", 0.1958, 0.9225, 0.419], ["O", 0.2153, 0.032, 0.8346], ["O", 0.7292, 0.0174, 0.7624], ["Nb", 0.4159, 0.2983, 0.6957], ["O", 0.9973, 0.2082, 0.0011], ["O", 0.8912, 0.4245, 0.4307], ["Nb", 0.1887, 0.3066, 0.2772], ["O", 0.408, 0.7369, 0.0686], ["O", 0.6279, 0.9178, 0.1159], ["O", 0.0454, 0.1544, 0.7351], ["O", 0.3323, 0.4833, 0.9926], ["Nb", 0.9334, 0.7804, 0.3128], ["O", 0.7802, 0.6829, 0.5069], ["O", 0.007, 0.3354, 0.2515], ["Nb", 0.6745, 0.6727, 0.3416], ["O", 0.6391, 0.6594, 0.194], ["O", 0.0465, 0.655, 0.3761], ["Nb", 0.9822, 0.507, 0.3133], ["O", 0.6395, 0.0388, 0.5469], ["O", 0.2183, 0.7782, 0.4729], ["O", 0.8286, 0.7609, 0.7307], ["O", 0.2634, 0.2371, 0.647], ["O", 0.849, 0.6391, 0.0213], ["O", 0.1584, 0.2588, 0.4361], ["O", 0.8095, 0.343, 0.1103], ["Nb", 0.9369, 0.9096, 0.0343], ["O", 0.7526, 0.2572, 0.591], ["O", 0.2635, 0.7827, 0.8804], ["O", 0.5741, 0.0087, 0.3335], ["O", 0.1447, 0.4721, 0.3572], ["O", 0.5088, 0.8953, 0.6391], ["O", 0.1762, 0.3488, 0.1078], ["Nb", 0.3112, 0.6511, 0.9773], ["O", 0.9984, 0.5233, 0.1495], ["Nb", 0.5705, 0.0113, 0.7278], ["O", 0.2117, 0.1498, 0.2351], ["O", 0.461, 0.2908, 0.0776], ["O", 0.2273, 0.925, 0.2604], ["O", 0.8004, 0.0921, 0.3702], ["Nb", 0.12, 0.1856, 0.5766], ["Nb", 0.5229, 0.9289, 0.4629], ["O", 0.5169, 0.9596, 0.8776], ["O", 0.4352, 0.3598, 0.5168], ["Nb", 0.7981, 0.1029, 0.5263], ["Nb", 0.882, 0.359, 0.5772], ["O", 0.3895, 0.9708, 0.0833], ["Nb", 0.1091, 0.1617, 0.8812], ["O", 0.3903, 0.2835, 0.8549], ["O", 0.9741, 0.7896, 0.1595], ["Nb", 0.4527, 0.5752, 0.6983], ["O", 0.1515, 0.0359, 0.5336], ["O", 0.418, 0.6299, 0.8421], ["Nb", 0.9694, 0.3478, 0.0817], ["O", 0.3459, 0.3513, 0.2854], ["O", 0.6045, 0.7429, 0.9581], ["O", 0.6657, 0.1641, 0.1446], ["O", 0.875, 0.0046, 0.1435], ["O", 0.1277, 0.5527, 0.6066], ["Nb", 0.2448, 0.0264, 0.1261], ["Nb", 0.1427, 0.4624, 0.7416], ["O", 0.0228, 0.7727, 0.9362], ["O", 0.6001, 0.54, 0.4074], ["Hf", 0.7165, 0.0226, 0.2299], ["O", 0.1689, 0.6452, 0.065], ["Nb", 0.6252, 0.3208, 0.1305], ["Nb", 0.7558, 0.6406, 0.6561], ["O", 0.9517, 0.2024, 0.526], ["Hf", 0.8825, 0.9196, 0.7623], ["Nb", 0.6921, 0.6049, 0.9817], ["Nb", 0.0176, 0.612, 0.9956], ["O", 0.361, 0.5599, 0.3739], ["O", 0.1278, 0.9491, 0.0425], ["O", 0.0584, 0.8682, 0.7219], ["O", 0.7102, 0.5717, 0.8339], ["Nb", 0.5177, 0.8692, 0.0167], ["O", 0.5862, 0.3611, 0.2749], ["O", 0.8151, 0.8816, 0.9388], ["Nb", 0.3184, 0.3217, 0.0014], ["O", 0.2448, 0.1599, 0.0099], ["O", 0.8337, 0.4913, 0.6566], ["O", 0.9906, 0.0004, 0.8893], ["O", 0.5903, 0.6577, 0.6524], ["Hf", 0.2141, 0.6061, 0.465], ["O", 0.0346, 0.356, 0.6579], ["O", 0.5598, 0.7821, 0.4107], ["O", 0.7781, 0.8384, 0.3145], ["O", 0.9735, 0.4521, 0.9522], ["O", 0.3643, 0.9654, 0.4501], ["O", 0.8803, 0.9852, 0.5977], ["O", 0.6245, 0.4644, 0.0392], ["O", 0.5033, 0.1586, 0.6954], ["O", 0.1626, 0.3175, 0.8615], ["O", 0.8469, 0.6196, 0.3021], ["O", 0.3041, 0.4496, 0.7231], ["O", 0.3506, 0.623, 0.5873], ["O", 0.1232, 0.5767, 0.854]]}, "run_times": ["r²SCAN and HSE06 on the channel's crystal in our DFT code (8 atoms): 44 s on 16 vCPUs (Intel Xeon).", "melt and quench of the insulator on the channel with PET-MAD, 10 runs (228 atoms): 1,002 to 1,416 s each on 16 vCPUs (AMD EPYC).", "r²SCAN relaxation of the stack in our DFT code, 10 runs (228 atoms): 453 to 1,365 s each on 16 vCPUs (AMD EPYC, Intel Xeon).", "melt, quench and vibrations of the glass with PET-MAD, on its energy's gradient, 6 runs (100 atoms): 2,597 to 3,628 s each on 4 vCPUs (AMD EPYC, Intel Xeon).", "r²SCAN relaxation of the glass in our DFT code, 6 runs (100 atoms): 145 to 1,783 s each on 16 vCPUs (AMD EPYC, Intel Xeon).", "levels of the glass in our DFT code, once with HSE06 and twice with dielectric-dependent PBE0, 6 runs (100 atoms): 257 to 800 s each on 16 vCPUs (AMD EPYC, Intel Xeon)."]}